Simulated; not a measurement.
{"formula": "Cu2HgGeS4", "space_group": "Pmn2_1", "property": "point defect", "of": {"defect": "Ho on Hg's site"}, "method": {"name": "r²SCAN supercell at one k-point, searched from several starting structures in PBEsol, corrected for its size, and set against HSE06's band edges, with the 4f electrons of Ho held in the core, as many as Ho³⁺ has", "program": "VASP 6.6.1, with our DFT code for the band edges and the permittivity, and pydefect 0.10.1 for the correction", "known_error": "This sort of defect wasn't checked systematically, but donors' levels deeper than 0.1 eV were 0.4 eV from measured ones on average, and anion vacancies' 0.6 eV; any level at which the 4f shell of Ho gains or loses an electron is missing, and so is any charge that needs one; formation energies were 0.5 eV off for Schottky and Frenkel pairs, nearly all in halides, and a like calculation of neutral oxygen vacancies was 0.8 eV off."}, "notes": ["Only the nearest neighbours are listed, so longer bonds may be left out.", "The remaining notes are on the crystal's structure and ground state.", "r²SCAN puts Cu's and Ag's filled d levels too high, so such a compound's gap is typically 0.6 to 1.1 eV too narrow, and can close."], "caution": "Some of these results are doubtful; see the notes after them.", "values": {"host_band_gap_eV": 1.19, "stable_charges": [1, 0], "transition_levels": [{"charges": "+1/0", "above_valence_band_eV": 1.18, "below_conduction_band_eV": 0.01, "kind": "shallow donor"}], "formation_energy_with_fermi_level_at_valence_band_top_eV": {"+1": 0.51, "0": 1.69, "-1": 3.5}, "formation_energy_with_fermi_level_in_mid_gap_eV": 1.1, "growth_for_these_energies": {"favours_the_defect": "most", "chemical_potentials_from_elements_at_0_K_eV": {"Ho": -5.35, "Hg": 0.0}, "in_equilibrium_with": ["elemental Hg", "solid GeS₂ from the Materials Project", "solid HgS from the Materials Project", "solid Cu₅Ge₂S₇ (structure by analogy)", "solid Ho₃CuGeS₇ from the Materials Project"]}}, "structure": {"cell": {"a": 7.704, "b": 6.544, "c": 6.316}, "sites": [["Cu", "4b", 0.2495, 0.1698, 0], ["Hg", "2a", 0, 0.3448, 0.4947], ["Ge", "2a", 0, 0.6776, 0.0033], ["S", "2a", 0, 0.3432, 0.091], ["S", "2a", 0, 0.7088, 0.6479], ["S", "4b", 0.2297, 0.8446, 0.1382]], "relaxed_in": "r²SCAN", "starting_structure": "a calculated one from the Materials Project"}, "ground_state": {"method": "r²SCAN", "program": "our DFT code", "energy_above_hull_meV_per_atom": 1, "magnetic_order": "none"}, "notes_on_the_results": {"notes": ["Charges from +1 to −1 were calculated, in a supercell of 64 atoms whose images lie 11.9 Å apart. There, at one mean-value k-point, away from Γ, VASP relaxed eleven defect structures with PBEsol, and then, with r²SCAN, the best at each charge that the defect held. A relaxation stops, often at its first step in the second functional, once it is predicted to gain under 4 meV more in the first or 8 meV in the second, and that gain is counted. One that runs out of steps may have up to 50 meV left. The size correction (after Kumagai and Oba) uses a static permittivity of 11.6 to 15.2 by axis, from our DFT code's perturbation theory with r²SCAN. That functional gives this crystal a direct gap of only 0.36 eV, so the permittivity is a rough one, from a coarse k-mesh that avoids the points of high symmetry.", "Aligned by the mean electrostatic potential, HSE06's valence-band top lies 0.65 eV below r²SCAN's, and its conduction-band bottom 0.16 eV above r²SCAN's, whose gap is 0.38 eV with the supercell's settings. These values leave out spin–orbit coupling, which narrows the ground state's gap by 0.02 eV. Unless it is said below, a deep level stays put while those edges move, so its depth changes by that edge's shift.", "The level (+1/0) is shallow: no deeper state of its electron was found by a search that began in PBEsol, and a hydrogen-like model with a calculated band mass of 0.13 free-electron masses binds it by roughly 0.01 eV. No negative state was found to be stable in the gap (though the crossing (+1/−1) lies only 0.31 eV inside the conduction band).", "At a charge of +1, it has 4 S at 2.59 to 2.63 Å, where Hg had 4 S at 2.55 to 2.59 Å.", "At a charge of −1 it or the atoms near it can rearrange, but the best such structure that was found misses being stable by 0.63 eV where it comes nearest: it has 4 S at 2.52 to 2.66 Å, where Hg had 4 S at 2.55 to 2.59 Å, and lies 0.9 Å off the site, and one S atom has moved 1.1 Å towards the defect's site.", "These energies put the crystal 1 meV per atom above its competing phases of other formulas, which is within the functional's error, so it is taken as level with them, which narrows the chemical potentials' range or fixes them.", "The 4f electrons of Ho are held in the core, so any band edge, level or trapping that they would bring is left out. At a charge of −1 the extra electrons spread widely from each of the search's usual starting structures that settled in PBEsol, whose conduction band lies too low. So four distorted starting structures were relaxed again at a k-point where that band lies 0.40 eV higher. The lowest structure that kept those electrons localised was relaxed in r²SCAN at the usual k-point, and kept them there too.", "Another form of this crystal is 2 meV per atom lower, so this one may be unstable to a distortion that this supercell can't hold."]}, "run_times": {"this_property": ["Our DFT code, r²SCAN single point (16 atoms, 36 k-points): 14 s on 4 vCPUs (AMD EPYC).", "Our DFT code, HSE06 single point with band energies (16 atoms, 54 k-points, bands at 1 k-point): 3.7 min on 16 vCPUs (AMD EPYC).", "Our DFT code, r²SCAN single point with band energies (16 atoms, 64 k-points, bands at 4 k-points): 24 s on 4 vCPUs (AMD EPYC).", "Our DFT code, r²SCAN DFPT permittivity and Born charges with their ground state (16 atoms, 36 k-points): 5.1 min on 16 vCPUs (AMD EPYC).", "Our DFT code, r²SCAN DFPT Γ-point phonons with their ground state (16 atoms, 36 k-points): 39 min on 16 vCPUs (AMD EPYC).", "pydefect, finite-size charge corrections, 14 runs: 2 to 3 s each on 4 vCPUs, summing to 30 s.", "Its runs, timed or not, include those on the perfect crystal, and any on an element, but not those behind its hull of competing phases."]}}